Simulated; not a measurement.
{"formula": "K3InP2", "space_group": "Ibam", "property": "relaxed structure and formation energy", "method": {"name": "r²SCAN+rVV10", "program": "dft", "known_error": "On compounds with a large volume per atom in our tests, it missed measured formation enthalpies by 0.06 eV per atom and volumes by 1.7% on average. Its competing phases and elements may have used any of our builds. Put on one zero, their energies agreed within 0.13 meV per atom in nine of ten, but about one magnetic run in fifty ended in another state."}, "notes": ["A learned potential took the relaxation's first steps, and DFT finished it. No distortion of lower symmetry was looked for, except any that an order of spins or orbitals brings, so the crystal may be unstable against one.", "The hull is built from a list of measured and predicted phases of these elements, in the same method. Most of those were relaxed by a learned potential and then loosely by DFT, which in a few left the potential's cell as it was.", "A label such as K1 counts that element's sites, in the structure's order.", "The formation energy is relative to bcc K, fcc In and black P (measured enthalpies usually start from red P or else from white P, which lies higher).", "Our list of phases has no other structure of this formula, so none was compared.", "The gap in r²SCAN+rVV10 is typically 20 to 30% too narrow, by our tests."], "values": {"formation_energy_eV_per_atom": -0.531, "energy_above_hull_meV_per_atom": 0, "cohesive_energy_eV_per_atom": 2.61, "band_gap_eV": 1.24, "gap_is_direct": true, "least_direct_gap_eV": 1.24, "density_g_per_cm3": 2.64, "volume_Å3_per_atom": 30.79, "magnetic_order": "none", "dimensions_of_bonding": 3, "is_polar": false, "nearest_neighbours_Å": {"In–P": 2.64, "K–P": 3.22}, "neighbours": {"K1": "4 P at 3.22 Å [KP₄, with angles of 87, 117 and 128°]", "K2": "4 P (1 at 3.25, 1 at 3.26 and 2 at 3.59 Å) and 2 In at 3.50 Å [KP₄, with angles of 81, 110, 126 and 140°; 1 more P at 4.06 Å]", "In": "4 P at 2.64 Å [InP₄ tetrahedron, angles 100 to 115°]", "P": "2 In at 2.64 Å (80° apart) and 6 K at 3.22 to 3.59 Å"}, "shortest_distances_of_other_pairs_Å": {"K–K": 3.38, "In–In": 3.38}, "lowest_mixture_of_other_formulas": [{"formula": "K6InP3", "space_group": "P1", "share_of_atoms": 0.5, "formation_energy_eV_per_atom": -0.491, "structure_is_from": "the Materials Project"}, {"formula": "KInP", "space_group": "C2/m", "share_of_atoms": 0.35, "formation_energy_eV_per_atom": -0.52, "structure_is_from": "Alexandria"}, {"formula": "K5P4", "space_group": "C2/m", "share_of_atoms": 0.15, "formation_energy_eV_per_atom": -0.547, "structure_is_by_analogy": true}], "energy_above_that_mixture_meV_per_atom": -21}, "measured": ["Measured: density 2.58 g/cm³ (orthorhombic, X-ray density)."], "structure": {"cell": {"a": 7.57, "b": 14.45, "c": 6.755}, "sites": [["K", "4a", 0, 0, 0.25], ["K", "8j", 0.207, 0.3174, 0], ["In", "4b", 0.5, 0, 0.25], ["P", "8j", 0.1905, 0.5982, 0]], "relaxed_in": "r²SCAN+rVV10", "before_relaxation": {"source": "a calculated one from the Materials Project", "space_group": "Ibam", "cell": {"a": 7.677, "b": 14.522, "c": 6.8}, "sites": [["K", "4a", 0, 0, 0.25], ["K", "8j", 0.2002, 0.3159, 0], ["In", "4b", 0.5, 0, 0.25], ["P", "8j", 0.1894, 0.5968, 0]]}}, "notes_on_the_results": {"notes": ["Through its 4 P, In shares edges with 2 In. That count leaves out K.", "The relaxed crystal is itself among the listed phases, one from the Materials Project, and the Materials Project or the COD lists a sample in its space group.", "No moments survive from a start with parallel spins.", "The band gap is direct, at Γ. The valence bands are as high at a point near k = (0, 0.31, 0), to within 0.01 eV. Here k is in the reciprocal axes of the conventional cell."]}, "run_times": {"relaxation_and_ground_state": ["r²SCAN+rVV10 single point, 2 runs (12 atoms): 17 s (120 k-points) and 18 s (32 k-points, spin-polarised) on 4 vCPUs (AMD EPYC).", "r²SCAN+rVV10 relaxation (12 atoms, 32 k-points, 5 steps): 9 s on 16 vCPUs (AMD EPYC).", "r²SCAN+rVV10 single point with band energies (12 atoms, 32 k-points, bands at 61 k-points): 8 s on 16 vCPUs (Intel Xeon).", "r²SCAN+rVV10 single point with band energies, 2 runs (12 atoms, 32 k-points): 5 s (bands at 7 k-points) and 12 s (bands at 16 k-points) on 4 vCPUs (AMD EPYC).", "Together these used 8.0 vCPU-minutes."]}}